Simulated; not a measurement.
{"film": "amorphous Ga₂O₃", "guest": "Ca", "method": "Plane-wave PAW DFT in our DFT code, at Γ, in fixed periodic cells with one added atom of the guest. Many starts were proposed by a learned potential, and r²SCAN found every structure here, with a cutoff of 330 eV, coarse grids and a held total spin. Energies are single points at those structures, with a free spin and the program's search for lower electronic states, in r²SCAN, r²SCAN+rVV10 and PBEsol at 570 eV, and in HSE06 and DD-PBE0 at 510 eV. (The cutoffs are smooth, and the program's warnings quote their upper ends, 10% higher.) Another method may prefer another site, spin or path than r²SCAN's. DD-PBE0 is PBE0 with 1/ε∞ of exact exchange, here 0.29. A full shell with a wide gap was tested for a magnetic state only in r²SCAN. There is no spin–orbit coupling, and no thermal or zero-point term. A cell's highest filled and lowest empty Kohn–Sham levels are given where they lie at the guest, shifted for its images, which can put them outside the gap.", "cells": "The film is modelled by 6 periodic cells, with no surface, which were chosen from 8 for a low energy and a wide gap. First the learned potential PET-MAD-S 1.6 quenched them from the melt at a median rate of about 50 K/ps, with springs to keep hot anions from pairing. r²SCAN, in an earlier build of our DFT code, then aged each by keeping whichever of over 100 local disturbances lowered it, and r²SCAN+rVV10 relaxed it to zero stress. This record uses 2 of them.", "check_against_measurements": "We found no measured energy of solution or charge level to check these against. Ten ions' bonds in silica, two silicate glasses and As₂Se₃ were a mean of 3.7% from those in X-ray absorption, and mostly too long, which missed our mark of 3%. The measured ions have compensating charges nearby, which these lack, and six are in a glass of another composition.", "known_errors": "Cells scatter by a median 0.14 eV, and in 10 trials another seed's first search moved the stablest energy by a mean of 0.15 eV (each about 6% of a typical one), and at worst by 0.65 eV. In cells four times as large, 9 energies at charge +1 moved by a mean of 0.02 eV (about 1%), 16 at +2 by 0.10 eV (2%), and 10 at higher charges by 0.25 eV (5%), and at worst by 0.53 eV. About a tenth of charged sites have a potential that is centred away from the guest, and can be further off. VASP's r²SCAN, at the same structures, differed from 21 energies of solution by a mean of 0.04 eV (1.5%). A search twice as hard found a site over 0.1 eV lower for 16 of 81 charges, and ended that much higher for 3. Real films have rarer and deeper sites, and other defects, than a few small cells do, and their density may differ.", "film_alone": {"atoms_in_a_cell": {"Ga": 42, "O": 63}, "density_g_per_cm3": 5.33, "r²SCAN_permittivity_at_Γ_as_a_median_of_three_cells": {"static": 11.27, "optical": 3.47}, "gap_at_Γ_eV": {"r²SCAN": 2.6, "r²SCAN+rVV10": 2.55, "PBEsol": 1.95, "HSE06": 3.78, "DD-PBE0": 4.93}}, "definitions": "An energy of solution is that of moving one atom from its own crystal (fcc Ca, relaxed in each semilocal method on a dense mesh), or from the vacuum, to the lowest site found in a cell. Any electrons go to or from the middle of that method's gap. A real contact sets another Fermi level, and each eV higher adds the charge × 1 eV, so a negative energy needn't mean that the metal dissolves. A charge is the whole cell's, and needn't be the guest's oxidation state. Its images are corrected by Kumagai and Oba's scheme. Charges from 0 to +2 were tried. A learned potential relaxed over 100 starts in a cell, in its voids and its bonds, and at each charge r²SCAN relaxed the lowest few and some others. In cell 1 r²SCAN also started from low sites found there for Ag and Mn. In cell 2 r²SCAN also started from low sites found there for Rh, Au and Ag. The guest replaces no atom, so a slow reaction with the film could end lower. A charge has values only if r²SCAN leaves no loose electron, hole or spin in the film in at least half of the cells, though the film's own bonds may take up or give a pair of electrons. A level under 0 or over the gap lies in a band. Two of the film's atoms count as bonded up to 0.33 Å over their covalent radii's sum, unless both are Si, Ge, B or P and they share two or more N, O or C neighbours. A bond is listed as broken or made only if their distance also changes by over 0.5 Å, and a metal's contacts with metals, Si or Ge aren't listed.", "stablest_charge_at_mid-gap": {"r²SCAN": "+2", "r²SCAN+rVV10": "+2", "PBEsol": "+2", "HSE06": "+2", "DD-PBE0": "+2"}, "its_mean_energy_of_solution_eV": {"from_its_crystal": {"r²SCAN+rVV10": -6.1, "PBEsol": -5.72}, "from_the_free_atom": {"r²SCAN": -7.94, "r²SCAN+rVV10": -8.34, "PBEsol": -7.83, "HSE06": -7.79, "DD-PBE0": -7.98}}, "methods_agree_on": {"the_sign_from_its_crystal": true, "the_sign_from_the_free_atom": true}, "by_charge": {"+2": {"mean_from_its_crystal_eV": {"r²SCAN+rVV10": -6.1, "PBEsol": -5.72}, "mean_from_the_free_atom_eV": {"r²SCAN": -7.94, "r²SCAN+rVV10": -8.34, "PBEsol": -7.83, "HSE06": -7.79, "DD-PBE0": -7.98}, "r²SCAN_lowest_sites": {"cell 1": {"from_its_crystal_eV": -6.13, "charge_correction_in_that_eV": 0.67, "film's_bonds_changed": {"broken": {"Ga–O": 5}, "made": {"Ga–O": 3}}, "neighbours_Å": "O 2.23, O 2.31, O 2.37, O 2.48, O 2.51", "guest's_Bader_charge_e": 1.63, "cell's_moment_μB": 0, "atoms_within_3.6_Å_of_the_guest_xyz": "O -0.49 -1.69 -1.36; O -1.90 0.83 1.01; O -0.61 -1.81 1.41; O -1.47 1.15 -1.62; O 2.47 -0.46 -0.13; O 1.61 0.27 -2.65; Ga -2.04 2.34 -0.33; Ga 0.63 -1.40 -2.74; Ga -0.43 -3.12 -0.03; O 1.87 -0.70 2.50; O 1.44 -3.04 0.54; O 0.10 2.08 2.72; Ga 1.23 -2.42 2.29; Ga 1.60 1.11 2.98; Ga -3.05 0.26 -1.88"}, "cell 2": {"charge_correction_in_that_eV": 0.79, "film's_bonds_changed": "none", "neighbours_Å": "O 2.23, O 2.41, O 2.56, O 2.58, O 2.59, O 2.63, O 2.68", "guest's_Bader_charge_e": 1.64, "cell's_moment_μB": 0, "atoms_within_3.6_Å_of_the_guest_xyz": "O 2.17 0.52 0.10; O -1.43 1.38 1.36; O -0.33 0.26 -2.53; O -0.08 2.42 -0.89; O -1.86 -1.40 1.13; O 0.20 -2.61 -0.31; O 0.73 -1.56 2.06; Ga -1.69 -2.57 -0.29; Ga -1.06 3.02 0.52; Ga -2.90 0.12 1.62; O 0.89 2.77 1.67; Ga -0.87 2.11 -2.47; O 2.01 -1.49 -2.31; Ga 2.43 2.26 0.78; Ga -0.51 1.47 3.06; Ga 3.23 -0.73 1.00; O -2.64 -1.67 -1.52; Ga -2.21 -0.37 -2.76; Ga -1.07 -1.91 2.82"}}}}, "charges_with_no_value": {"0": "In r²SCAN an electron lies in the film, away from the guest, in most or all of the cells.", "+1": "In r²SCAN an electron lies in the film, away from the guest, in most or all of the cells."}, "run_times": ["the guest's starting places, by geometry alone, 2 runs: 18 to 19 s each on 4 vCPUs (Intel Xeon).", "relaxations with a learned potential, and not DFT, 12 runs (106 atoms): 7 to 22 s each on one shared H100.", "relaxations at each charge, in r²SCAN at the searches' cutoff, in our DFT code, 2 runs (106 atoms): 441 to 522 s each on 8 vCPUs (AMD EPYC).", "relaxations at each charge, in r²SCAN at the searches' cutoff, in our DFT code, 2 runs (106 atoms): 76 to 209 s each on 4 vCPUs (AMD EPYC 9755).", "single points in r²SCAN, then r²SCAN+rVV10, then PBEsol, with the search for lower states, in our DFT code, 4 runs (105 to 106 atoms): 54 to 77 s each on 8 vCPUs (AMD EPYC, AMD EPYC 9755).", "single points in HSE06, then DD-PBE0, with the search for lower states, in our DFT code, 2 runs (105 atoms): 13 s each on one H200.", "relaxations of the film with the guest taken out, in r²SCAN at the searches' cutoff, in our DFT code, 2 runs (105 atoms): 45 to 52 s each on 4 vCPUs (AMD EPYC 9755).", "single points in r²SCAN, with the search for lower states, in our DFT code (105 atoms): 44 s on 8 vCPUs (AMD EPYC 9755).", "single points in HSE06, then DD-PBE0, with the search for lower states, in our DFT code, 2 runs (106 atoms): 14 to 15 s each on one H100.", "the free atom in r²SCAN, in our DFT code (1 atoms): 54 s on 8 vCPUs (AMD EPYC).", "the free atom in r²SCAN+rVV10, in our DFT code (1 atoms): 56 s on 8 vCPUs (AMD EPYC).", "the free atom in PBEsol, in our DFT code (1 atoms): 7 s on 8 vCPUs (AMD EPYC).", "the free atom in HSE06, in our DFT code (1 atoms): 33 s on 8 vCPUs (AMD EPYC).", "the free atom in DD-PBE0, in our DFT code (1 atoms): 32 s on 8 vCPUs (AMD EPYC).", "the guest's own crystal, relaxed in r²SCAN, in our DFT code (1 atoms): 35 s on 8 vCPUs (AMD EPYC).", "the guest's own crystal, relaxed in r²SCAN+rVV10, in our DFT code (1 atoms): 47 s on 8 vCPUs (AMD EPYC).", "the guest's own crystal, relaxed in PBEsol, in our DFT code (1 atoms): 14 s on 8 vCPUs (AMD EPYC)."]}